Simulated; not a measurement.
{"formula": "Ca3NiAg", "space_group": "P2_1/m", "property": "Bader charges", "method": {"name": "r²SCAN, with Bader's analysis of the density", "program": "our DFT code", "known_error": "In our tests on over 100 crystals, our DFT code's and VASP's mean charges of an element differed by 0.01 e in the median, and by about 0.3 e at most, in perchlorates, where our DFT code's match a calculation with all the electrons."}, "notes": ["Sites are numbered by element in the order of the structure's list, and are given only where an element's atoms differ by 0.05 e or more.", "A Bader charge is not an oxidation state: in a salt it's usually smaller, and in an alloy it also counts how the atoms share the space.", "Our own script averages the atoms' charges, and gives any maximum of the density on a bond between two like atoms of a non-metal or metalloid to those atoms.", "Electrons between the atoms, as in an electride, count as an atom's unless the density has a maximum there."], "caution": "The crystal's structure or ground state is in some doubt; see the notes after the results.", "values": {"mean_charges_e": {"Ca": 1.24, "Ni": -1.48, "Ag": -2.23}, "charges_of_unlike_sites_e": {"Ca1": 1.24, "Ca2": 1.18, "Ca3": 1.29}, "mean_basin_volumes_Å3": {"Ca": 17.5, "Ni": 30.2, "Ag": 51.8}}, "structure": {"cell": {"a": 8.08, "b": 4.16, "c": 8.536, "beta": 110.14}, "sites": [["Ca", "2e", 0.0815, 0.25, 0.2382], ["Ca", "2e", 0.3021, 0.25, 0.9165], ["Ca", "2e", 0.6592, 0.25, 0.4154], ["Ni", "2e", 0.0411, 0.25, 0.5581], ["Ag", "2e", 0.6409, 0.25, 0.8022]], "relaxed_in": "r²SCAN", "starting_structure": "a calculated one from the Alexandria database"}, "ground_state": {"method": "r²SCAN", "program": "our DFT code", "energy_above_hull_meV_per_atom": 27, "magnetic_order": "antiferromagnetic", "kind_of_order_is_decided_in_this_method": false}, "notes_on_the_results": {"notes": ["The remaining notes are on the crystal's structure and ground state.", "The magnetic order is undecided, since the lowest states are too close to rank with confidence. DFT often gives a metal weak moments that the real one lacks, so this one's may not be real."]}, "run_times": {"this_property": ["Our DFT code, r²SCAN single point with Bader charges (20 atoms, 168 k-points, spin-polarised): 5.0 min on 16 vCPUs (AMD EPYC)."]}}